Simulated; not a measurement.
{"formula": "Yb2Mn12P7", "space_group": "P-6", "property": "Bader charges", "method": {"name": "r²SCAN, with Bader's analysis of the density", "program": "our DFT code", "known_error": "In our tests on over 100 crystals, our DFT code's and VASP's mean charges of an element differed by 0.01 e in the median, and by about 0.3 e at most, in perchlorates, where our DFT code's match a calculation with all the electrons."}, "notes": ["Sites are numbered by element in the order of the structure's list, and are given only where an element's atoms differ by 0.05 e or more.", "A Bader charge is not an oxidation state: in a salt it's usually smaller, and in an alloy it also counts how the atoms share the space.", "Our own script averages the atoms' charges, and gives any maximum of the density on a bond between two like atoms of a non-metal or metalloid to those atoms.", "Electrons between the atoms, as in an electride, count as an atom's unless the density has a maximum there.", "The values leave out spin–orbit coupling.", "The remaining notes are on the crystal's structure and ground state.", "r²SCAN binds trivalent Yb too weakly, by about 0.6 eV for each Yb atom beyond its usual error, and divalent YbCl₂ by 0.4, in our tests against measurement. It also puts Yb's filled 4f levels too high, which narrows the gap of a compound of divalent Yb or closes it.", "r²SCAN can give a metal moments that are too large, or that the real one lacks, and can choose the wrong order.", "r²SCAN's large moments on Mn made several metals' volumes over 5% too large in our tests."], "caution": "The crystal's structure or ground state is in some doubt; see the notes after the results.", "values": {"mean_charges_e": {"Yb": 1.42, "Mn": 0.6, "P": -1.44}, "charges_of_unlike_sites_e": {"Mn1": 0.56, "Mn2": 0.52, "Mn3": 0.49, "Mn4": 0.83, "P1": -1.3, "P2": -1.46, "P3": -1.47}, "mean_basin_volumes_Å3": {"Yb": 14.4, "Mn": 11.5, "P": 18.6}}, "structure": {"cell": {"a": 9.651, "c": 3.676}, "sites": [["Yb", "1a", 0, 0, 0], ["Yb", "1d", "1/3", "2/3", 0.5], ["Mn", "3j", 0.0979, 0.3828, 0], ["Mn", "3j", 0.3921, 0.218, 0], ["Mn", "3k", 0.0516, 0.7657, 0.5], ["Mn", "3k", 0.5363, 0.1049, 0.5], ["P", "1e", "2/3", "1/3", 0], ["P", "3j", 0.0844, 0.6219, 0], ["P", "3k", 0.2481, 0.0448, 0.5]], "relaxed_in": "r²SCAN", "starting_structure": "a calculated one from the Materials Project"}, "ground_state": {"method": "r²SCAN", "program": "our DFT code", "energy_above_hull_meV_per_atom": 0, "magnetic_order": "antiferromagnetic"}, "notes_on_the_results": {"notes": ["The remaining notes are on the crystal's structure and ground state.", "A non-collinear magnetic order, of which none was calculated, is likely to be lower.", "In its magnetic order, a distortion strains the crystal by up to 0.3% and shifts atoms by up to 0.03 Å, which is averaged out in the structure that is given.", "Spin–orbit coupling takes the ground state's density of states at the Fermi level from 0.54 to 0.67 per eV per atom."]}, "run_times": {"this_property": ["Our DFT code, r²SCAN single point with Bader charges (42 atoms, 160 k-points, spin-polarised): 48 min on 16 vCPUs (AMD EPYC)."]}}